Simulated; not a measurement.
{"formula": "C9H8MgN2O6", "space_group": "Cc", "property": "spin–orbit splittings at the band edges", "method": {"name": "r²SCAN with spin–orbit coupling", "program": "dft", "known_error": "In our tests on 11 semiconductors with no atom heavier than tellurium, r²SCAN's split-off energies were typically 5% under the measured ones (in Carrier and Wei, arXiv:cond-mat/0403409), while its gaps are usually too narrow, and its spin splittings have had only one test against measurement (Sakano et al., arXiv:1205.3005)."}, "notes": ["The bands, and so the gap, were made self-consistent with spin–orbit coupling, with no atom moved.", "Coordinates of k are in the reciprocal axes of the conventional cell.", "The remaining notes are on the crystal's structure and ground state.", "The gap in r²SCAN+rVV10 is typically 20 to 30% too narrow, by our tests."], "values": {"r²SCAN_gap_without_the_coupling_eV": 3.72, "r²SCAN_gap_with_the_coupling_eV": 3.72, "valence_top_at": "near k = (0.53, 0.14, 0)", "conduction_bottom_at": "zone-boundary point k = (0.5, 0.5, −0.5)", "valence_spin_splitting_meV": 0, "valence_spin_splitting_coefficient_α_eV_Å": "under 0.05", "conduction_spin_splitting_meV": 0, "conduction_spin_splitting_coefficient_α_eV_Å": "under 0.05"}, "structure": {"cell": {"a": 7.484, "b": 18.715, "c": 7.069, "beta": 97.98}, "sites": [["N", "4a", 0, 0.0646, 0], ["N", "4a", 0.2307, 0.3833, 0.4412], ["H", "4a", 0.0196, 0.0915, 0.5027], ["H", "4a", 0.1366, 0.0635, 0.0307], ["H", "4a", 0.1845, 0.1908, 0.3384], ["H", "4a", 0.2376, 0.2587, 0.2285], ["H", "4a", 0.2458, 0.2007, 0.7341], ["H", "4a", 0.3341, 0.1384, 0.6277], ["H", "4a", 0.4224, 0.0311, 0.8463], ["H", "4a", 0.4727, 0.3223, 0.5066], ["Mg", "4a", 0.0179, 0.3077, 0.4787], ["C", "4a", 0.0521, 0.5046, 0.8759], ["C", "4a", 0.0678, 0.4312, 0.86], ["C", "4a", 0.2087, 0.4562, 0.4254], ["C", "4a", 0.2354, 0.3961, 0.9069], ["C", "4a", 0.2509, 0.3166, 0.8896], ["C", "4a", 0.377, 0.4906, 0.4653], ["C", "4a", 0.3919, 0.4354, 0.9657], ["C", "4a", 0.3944, 0.106, 0.2915], ["C", "4a", 0.4064, 0.3735, 0.4839], ["O", "4a", 0.1583, 0.2419, 0.317], ["O", "4a", 0.1522, 0.285, 0.7545], ["O", "4a", 0.2794, 0.1105, 0.4049], ["O", "4a", 0.3335, 0.1613, 0.7525], ["O", "4a", 0.3631, 0.1263, 0.1203], ["O", "4a", 0.3635, 0.2842, 1.0098]], "relaxed_in": "r²SCAN+rVV10", "starting_structure": "a measured one from the Crystallography Open Database"}, "ground_state": {"method": "r²SCAN+rVV10", "program": "dft", "energy_above_hull_meV_per_atom": 147, "magnetic_order": "none"}, "notes_on_the_results": {"notes": ["Without the coupling, neither edge is a threefold level that lies clear of the other bands, so no split-off energy is given.", "Spins at the valence edge: the band's two branches lie within 1 meV of each other. Near the zone-boundary point k = (0.5, 0.5, 0) they have no splitting that is linear in k, or one with a coefficient under 0.05 eV Å.", "Spins at the conduction edge: the band's two branches lie within 1 meV of each other. Near the zone-boundary point k = (0.5, 0.5, −0.5) they have no splitting that is linear in k, or one with a coefficient under 0.05 eV Å."]}, "run_times": {"this_property": ["r²SCAN single point, 2 runs (52 atoms): 15 s (24 k-points) and 30 s (90 k-points) on 16 vCPUs (AMD EPYC).", "r²SCAN single point with band energies, 3 runs (52 atoms, 24 k-points): from 21 s (bands at 17 k-points) to 42 s (bands at 61 k-points) on 16 vCPUs (AMD EPYC), summing to 1.7 min.", "r²SCAN+SOC single point with band energies (52 atoms, 24 k-points, with a search for the band edges over many further k-points): 2.5 min on 16 vCPUs (AMD EPYC).", "Together these used 79 vCPU-minutes."]}}